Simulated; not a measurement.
{"formula": "C10H10Cl4N4Zn", "space_group": "C2/c", "property": "effective masses", "method": {"name": "r²SCAN+rVV10 without spin–orbit coupling or phonons, as the bare bands' conductivity masses, averaged over each edge's carriers at 300 K", "program": "The DFT code and BoltzTraP2 26.3.1"}, "notes": ["A carrier's mass is the harmonic mean over directions.", "The distance to the next band is the least at one k-point, among the states within 0.1 eV of the edge.", "A density-of-states mass gives the effective density of states at 300 K, and can lie under the conductivity mass where a band isn't parabolic.", "Values are capped at 50 mₑ. A heavier mass is only rough, and the interpolation's noise can make it far too light.", "Coordinates of k are in the reciprocal axes of the conventional cell.", "The remaining notes are on the crystal's structure and ground state.", "In a crystal of molecules, the gap in r²SCAN+rVV10 was typically 35 to 45% narrower than by G₀W₀ in our tests."], "caution": "Some of these results are doubtful; see the notes after them.", "values": {"electron_mass_mₑ": 2.0, "electron_masses_by_direction_mₑ": {"along b": 1.0, "along a": 1.9, "normal to the ab plane": "over 50"}, "electron_density_of_states_mass_mₑ": 4.1, "effective_density_of_conduction_states_at_300_K_per_cm3": 2.1e+20, "conduction_bottom_at": "zone-boundary point k = (0.5, 0.5, 0)", "distance_to_the_next_conduction_band_eV": 0.15, "hole_mass_mₑ": 23, "hole_masses_by_direction_mₑ": {"at 4° from a": 16, "along b": 18, "at 4° from the normal to the ab plane": "over 50"}, "hole_density_of_states_mass_mₑ": 15, "effective_density_of_valence_states_at_300_K_per_cm3": 1.4e+21, "valence_top_at": "zone-boundary point k = (0.5, 0.5, 0)", "distance_to_the_next_valence_band_eV": 0.0}, "structure": {"cell": {"a": 10.183, "b": 9.779, "c": 14.569, "beta": 107.35}, "sites": [["Zn", "4e", 0, 0.1771, 0.25], ["C", "8f", 0.088, 0.0312, 0.9046], ["C", "8f", 0.1651, 0.0916, 0.9883], ["C", "8f", 0.1614, 0.4228, 0.5081], ["C", "8f", 0.2052, 0.465, 0.9641], ["C", "8f", 0.2472, 0.3713, 0.592], ["N", "8f", 0.1267, 0.0778, 0.3634], ["N", "8f", 0.1252, 0.4127, 0.8805], ["H", "8f", 0.0421, 0.4672, 0.8433], ["H", "8f", 0.0622, 0.3757, 0.4748], ["H", "8f", 0.1258, 0.178, 0.0185], ["H", "8f", 0.1668, 0.3453, 0.8443], ["H", "8f", 0.2177, 0.2841, 0.6269], ["Cl", "8f", 0.0729, 0.0941, 0.6559], ["Cl", "8f", 0.1382, 0.3116, 0.1915]], "relaxed_in": "r²SCAN+rVV10", "starting_structure": "a measured one from the Crystallography Open Database"}, "ground_state": {"method": "r²SCAN+rVV10", "program": "dft", "energy_above_hull_meV_per_atom": 226, "magnetic_order": "none"}, "notes_on_the_results": {"notes": ["Electrons, whose edge lies at the zone-boundary point k = (0.5, 0.5, 0): 1.03 mₑ along b, 1.88 along a and over 1100 normal to the ab plane, with a harmonic mean of 1.99. Their density-of-states mass, with all bands and valleys, is 4.11 mₑ. At the edge's own wavevector, the next band lies 0.36 eV higher. Among the states within 0.1 eV of the edge, that vertical distance falls to about 0.15 eV.", "Holes, whose edge lies at the zone-boundary point k = (0.5, 0.5, 0): 16.3 mₑ at 4° from a, 17.9 along b and 73 at 4° from the normal to the ab plane, with a harmonic mean of 22.9. Their density-of-states mass, with all bands and valleys, is 14.6 mₑ. At the edge's own wavevector, the next band lies 0.10 eV lower. Among the states within 0.1 eV of the edge, that vertical distance falls to zero.", "The remaining notes are on the crystal's structure and ground state.", "Its volume ends 5% smaller than in the measured structure from which it began. The calculation leaves out thermal and zero-point expansion."], "on_the_method": {"known_error": "We have no test on crystals of molecules or on bands as narrow as its holes', whose masses depend strongly on the functional, and whose real carriers often hop as small polarons."}}, "run_times": {"this_property": ["r²SCAN+rVV10 single point with band energies, 6 runs (58 atoms, 18 k-points): from 7 s (bands at 1 k-point) to 1.8 min (bands at 320 k-points) on 16 vCPUs, summing to 4.8 min.", "BoltzTraP2, band interpolation and Boltzmann transport (58 atoms, 11 bands, 433 irreducible k-points): 3 s on 4 vCPUs (Intel Xeon).", "Together these used 77 vCPU-minutes."]}}